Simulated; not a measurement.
{"formula": "Pd7SnSe2", "space_group": "I4/mmm", "property": "electric field gradients and quadrupole couplings", "method": {"name": "r²SCAN", "program": "dft", "known_error": "In our tests on 74 crystals, 83 quadrupole couplings of various elements lay typically 10% from the measured ones, and within 25% four times in five, though small ones can be far off."}, "notes": ["The gradients are for atoms at rest. Vzz is the tensor's principal value of largest size. A site's number counts its element's sites in the structure's order.", "Spin–orbit coupling is left out, which can move the gradients at and beside Sn. In our tests it moved some heavy elements' by next to nothing, and Bi's in Bi₂Se₃ by over half."], "caution": "Some of these results are doubtful; see the notes after them.", "values": {"sites": {"Pd1": {"Vzz_1e21_V_per_m2": null}, "Pd2": {"Vzz_1e21_V_per_m2": null}, "Pd3": {"Vzz_1e21_V_per_m2": null}, "Sn": {"Vzz_1e21_V_per_m2": -3.55, "asymmetry": 0.0}, "Se": {"Vzz_1e21_V_per_m2": 4.14, "asymmetry": 0.0, "Vzz_axis": "along c"}}}, "structure": {"cell": {"a": 4.124, "c": 20.003}, "sites": [["Pd", "2a", 0, 0, 0], ["Pd", "4d", 0, 0.5, 0.25], ["Pd", "8g", 0, 0.5, 0.0952], ["Sn", "2b", 0, 0, 0.5], ["Se", "4e", 0, 0, 0.1721]], "relaxed_in": "r²SCAN", "starting_structure": "a calculated one from the Alexandria database"}, "ground_state": {"method": "r²SCAN", "program": "dft", "energy_above_hull_meV_per_atom": 83, "magnetic_order": "none"}, "notes_on_the_results": {"notes": ["In 10²¹ V/m², Vzz comes out as −2.57 (asymmetry 0.00) at Pd1, +1.59 (asymmetry 0.00) at Pd2 and +2.86 (asymmetry 0.31) at Pd3. That isn't given as a value, since it's what is left of large parts that cancel, on which our codes have disagreed.", "By Löwdin's projections, Se's p orbital along the axis of Vzz holds 1.42 electrons, and the two across it 1.47 each on average. These counts move charge from anions to cations, so they compare only between sites with like neighbours, and to about 0.03 electron. In our tests an imbalance of under 0.2 electron followed the gradient poorly.", "At Sn, a coarser mesh of k-points may change the gradient by up to a quarter, or by 0.04 × 10²¹ V/m² where it is small."]}, "run_times": {"this_property": ["r²SCAN single point with electric field gradients, 2 runs (10 atoms): 9 s (2,304 k-points) and 11 s (1,152 k-points) on 16 vCPUs (AMD EPYC).", "r²SCAN single point (10 atoms, 576 k-points): 20 s on 4 vCPUs (AMD EPYC).", "Together these used 6.7 vCPU-minutes."]}}